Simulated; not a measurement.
{"step": "Ni(tmeda)Cl2* + Al* → Ni(tmeda)Cl* + AlCl*", "abbreviations": {"tmeda": "tetramethylethylenediamine, C6H16N2"}, "face": "Ni₂Al₃(10-11)", "about": "Part of a network of reactions for the thermal atomic layer deposition of Ni2Al3 on itself. The slab was cut from the crystal at rev-vdW-DF2's lattice (a = 4.023, c = 4.895 Å), and is 8.5 Å thick, with its lowest 56% of atoms held and Al outermost. In rev-vdW-DF2 it had the lowest surface energy of 27 endings of 9 low-index faces that aren't polar, each in its smallest cell, at chemical potentials midway between those of the film's equilibria with its two neighbouring solids. In rev-vdW-DF2's tests of this slab with Cl, CO and an adatom, a finer k-mesh than the energies' moved an energy of adsorption by up to 0.01 eV (0.9%), a wider cell (where the site was the same) by 0.01 eV (0.9%), and more held layers by 0.04 eV (2.9%), where the percentages are of those energies' mean size.", "method": "Plane-wave PAW DFT in our DFT code. rev-vdW-DF2 made the structures and vibrations, from starts that learned potentials proposed, and r²SCAN+rVV10, optB88-vdW and RPBE are single points on those structures. optB88-vdW is close kin to rev-vdW-DF2, so their agreement shows little, and RPBE has no dispersion, so it binds large fragments too weakly. A star marks what is adsorbed. Each fragment is alone in its cell on a clean face, where a film that grows is crowded and rough. Energies are electronic, with no zero-point energy unless they say so. The slab is Al96Ni48, with its lowest 80 atoms held, in a cell of 1.93 nm² by 27.5 Å, with a dipole correction. Its k-mesh is 2×2 shifted for structures and 3×3 for energies, which are extrapolated from a Gaussian smearing of 0.2 eV. Each energy had a search for lower electronic states. rev-vdW-DF2's also tested for a magnet, and the other methods have spin only where it found one. Wavenumbers are with the slab held still, so by the reduced mass the stretch of a bond to one of its atoms is too low, by up to about half where that atom is much the lighter. Reactants and products are each at their lowest found, and apart, from runs that aren't among those timed here. For a metal complex that any cycle doses, a whole silane, H2, O2, O3 and N2O, that is only among the forms in which it lands from the gas. Atoms count as bonded within 1.22 times the sum of their covalent radii plus 0.1 Å, and hollows of different stacking aren't told apart.", "search": "The learned potential PET-MAD began 18 scans and 40 guesses with the bonds half made, and refined the lowest, which it also tried at 24 other places. Another learned potential climbed from 32 copies of the lowest tops. DFT tried 3 of the lowest paths, and a lower one may exist. Moves between sites and conformers are taken to be faster than the step. One calculator jumped between all these structures, which is the likely cause of any warning on its trajectory's energy.", "known_errors": ["Against 15 barriers of small molecules on Ru, Rh, Ir and NiAl, derived from measurements (three are those of functionals that match molecular beams, one of them RPBE), the mean absolute error was 0.41 eV (46% of the mean size) in rev-vdW-DF2, 0.50 (55%) in r²SCAN+rVV10, 0.35 (39%) in optB88-vdW and 0.16 (18%) in RPBE. On average rev-vdW-DF2 put the 7 from the gas 0.56 eV (77%) too low, the 5 splittings on the surface 0.29 eV (31%) too low and the 3 recombinations 0.28 eV (22%) too high. In rev-vdW-DF2, 29 differences between them of over 0.2 eV (0.87 on average) were 58% off, and 86% had the right sign. So rev-vdW-DF2 missed our pass mark (0.2 eV and 25%, with differences under 50% off and 85% right in sign). RPBE met it. Trends between faces are barely tested. No measured case had a halogen, a precursor or a large ligand, or was on Mo or a silicide.", "In all 26 whole reactions that were checked against tabulated enthalpies (of metal halides, carbonyls and RuO₄), all four methods put the way from the gaseous precursor to the film too far uphill, by a mean 1.6 to 1.9 eV a molecule (47% to 57% of the mean size). Their spread doesn't show this error, and how it's shared among the steps is unknown.", "A random 162 steps were searched again on PET-MAD alone, about three times as hard and from another seed. In rev-vdW-DF2 its top was over 0.1 eV lower (about 14% of a typical barrier) in 24, and that much higher in 11. Only 10 of the lower ones were converged saddles that lead to the products, and those were at most 0.5 eV lower.", "As a test of the program alone, VASP made r²SCAN+rVV10 single points on the same structures for 1099 steps of smaller fragments without spin. Its barriers differed from our DFT code's by a mean 0.004 eV (0.6% of their mean size), and by at most 0.03."], "outcome": "The top is a saddle that was converged on DFT's forces, with a negative curvature along its mode. DFT relaxations from its two sides gave the structures before and after it. Those could stop at 0.05 eV/Å, so either may be a shelf and no true minimum.", "top_above_the_reactants_eV": {"rev-vdW-DF2": 0.53, "r²SCAN+rVV10": 0.73, "optB88-vdW": 0.52, "RPBE": 0.53, "range": "0.21 eV, 36% of their mean size (0.21 eV without RPBE)"}, "reaction_energy_eV": {"rev-vdW-DF2": -0.28, "r²SCAN+rVV10": -0.29, "optB88-vdW": -0.27, "RPBE": -0.71, "range": "0.44 eV, 114% of their mean size (0.02 eV without RPBE)", "signs": "agree"}, "rates": {"about": "By transition-state theory, at kT/h over the highest in free energy of the top and the two sides, with no tunnelling, diffusion or count of equivalent paths. Where two fragments meet, a constant is per site, and is to be multiplied by both coverages. The adsorbate's atoms vibrate harmonically on a rigid slab, with imaginary modes and those under 50 cm⁻¹ raised to that, which understates the entropy of what is loosely bound.", "°C": [200, 300, 400], "forward": {"rev-vdW-DF2_zero_point_change_to_the_top_eV": -0.02, "rev-vdW-DF2_prefactor_over_the_top_at_300_°C_per_s": "5.2e+12", "log10_rate_constant_per_s": {"rev-vdW-DF2": [7.2, 8.2, 8.9], "r²SCAN+rVV10": [5.0, 6.4, 7.4], "optB88-vdW": [7.3, 8.3, 8.9], "RPBE": [7.3, 8.2, 8.9], "range": [2.3, 1.9, 1.5], "range_without_RPBE": [2.3, 1.9, 1.5]}}, "backward": {"rev-vdW-DF2_zero_point_change_to_the_top_eV": -0.02, "rev-vdW-DF2_prefactor_over_the_top_at_300_°C_per_s": "1.6e+12", "log10_rate_constant_per_s": {"rev-vdW-DF2": [3.7, 5.2, 6.3], "r²SCAN+rVV10": [1.5, 3.4, 4.7], "optB88-vdW": [3.9, 5.4, 6.4], "RPBE": [-0.8, 1.5, 3.1], "range": [4.7, 3.9, 3.3], "range_without_RPBE": [2.4, 2.0, 1.7]}}}, "in_rev-vdW-DF2": {"apart": {"Ni(tmeda)Cl2*": "Ni to 4 Al; N to 1 Al; Cl to 1 Al (×2)", "Al*": "Al to 4 Al", "AlCl*": "Al to 4 Al", "Ni(tmeda)Cl*": "Ni to 4 Al; N to 1 Al; Cl to 1 Al"}, "along_the_path": {"before": {"eV_against_the_top_on_the_structures_mesh": -0.41, "parting_Ni1–Cl27_Å": 2.43, "forming_Cl27–Al28_Å": 4.15, "bonded": "Ni to 4 Al; N to 1 Al; Cl to 1 Al (×2); Al to 4 Al"}, "top": {"eV_against_the_top_on_the_structures_mesh": 0.0, "parting_Ni1–Cl27_Å": 3.84, "forming_Cl27–Al28_Å": 3.0, "bonded": "Ni to 4 Al; N to 1 Al; Cl to 1 Al (×2); Al to 4 Al"}, "after": {"eV_against_the_top_on_the_structures_mesh": -0.08, "parting_Ni1–Cl27_Å": 4.38, "forming_Cl27–Al28_Å": 2.41, "bonded": "Ni to 4 Al; N to 1 Al; Cl to 1 Al (×2); Al to 4 Al"}}, "at_the_top": {"bonds_to_the_slab_Å": {"Ni1–Al(s)": [2.35, 2.42, 2.47, 2.47], "N17–Al(s)": [2.26], "Cl26–Al(s)": [2.42], "Cl27–Al(s)": [2.32], "Al28–Al(s)": [2.63, 2.68, 2.73, 2.84]}, "own_bonds_Å": {"Ni1–N6": 2.13, "C2–N6": 1.48, "N6–C7": 1.49, "N6–C11": 1.48, "C11–C14": 1.52, "C14–N17": 1.5, "N17–C18": 1.49, "N17–C22": 1.49, "Ni1–Cl26": 2.39}, "bader_charge_e": -2.8, "bader_charges_e": {"Ni1": -1.27, "C2": 0.29, "N6": -0.93, "C7": 0.28, "C11": 0.3, "C14": 0.27, "N17": -1.08, "C18": 0.28, "C22": 0.27, "Cl26": -0.75, "Cl27": -0.84, "Al28": 0.14}, "work_function_eV": {"clean": 3.88, "with_it": 3.39}, "largest_move_of_a_slab_atom_Å": 0.35, "wavenumbers_cm-1": "61i 49 65 74 76 81 120 133 143 149 149 155 164 168 193 202 210 213 216 221 242 265 290 297 305 308 336 344 438 446 464 495 519 782 806 844 960 974 994 1006 1054 1061 1076 1091 1117 1131 1169 1173 1213 1225 1265 1297 1333 1376 1384 1392 1409 1410 1418 1422 1424 1425 1438 1440 1442 1446 1450 1460 2863 2885 2888 2890 2903 2904 2909 2934 2976 2982 2983 3011 3018 3023 3054 3056", "structure_Å": "Ni1 0.00 0.00 1.51; C2 -0.50 -0.35 4.38; H3 -0.28 -1.40 4.16; H4 -1.10 -0.27 5.30; H5 0.45 0.17 4.52; N6 -1.22 0.27 3.24; C7 -1.37 1.72 3.50; H8 -0.38 2.19 3.53; H9 -1.96 2.19 2.70; H10 -1.89 1.89 4.46; C11 -2.59 -0.28 3.13; H12 -3.20 0.12 3.97; H13 -3.03 0.13 2.19; C14 -2.66 -1.79 3.11; H15 -2.61 -2.18 4.15; H16 -1.80 -2.22 2.56; N17 -3.90 -2.33 2.48; C18 -5.10 -1.63 3.01; H19 -6.00 -2.14 2.63; H20 -5.11 -1.66 4.11; H21 -5.13 -0.59 2.66; C22 -4.00 -3.75 2.89; H23 -4.87 -4.22 2.41; H24 -4.11 -3.81 3.99; H25 -3.09 -4.29 2.59; Cl26 1.78 1.30 2.44; Cl27 2.24 -3.00 2.35; Al28 1.11 -5.74 1.93; Al(s) -1.01 -1.69 0.02; Al(s) 1.22 1.63 0.12; Al(s) -1.43 0.99 -0.07; Al(s) 1.58 -1.04 0.01; Al(s) -3.74 -2.23 0.23; Al(s) 2.34 -3.86 0.20; Al(s) 2.89 -6.61 0.13; Al(s) 0.14 -7.30 0.05; Al(s) -0.51 -4.40 0.19"}}, "notes": ["Whatever has over nine atoms other than H is in a wider cell than the rest. Each energy is taken against its own cell's clean slab."], "run_times": ["a search for a fragment's poses with the learned potential PET-MAD (171 atoms): 2,058 s on 16 vCPUs (Intel Xeon).", "a search for a step's saddles with the learned potential PET-MAD (172 atoms): 5,427 s on 16 vCPUs (Intel Xeon).", "rev-vdW-DF2 search for a saddle and its ends in our DFT code, with the learned potential PET-MAD choosing the steps (172 atoms): 1,249 s on 16 vCPUs (AMD EPYC).", "rev-vdW-DF2 relaxation of a slab in our DFT code (144 atoms): 128 s on 16 vCPUs (Intel Xeon).", "rev-vdW-DF2 single point on a slab in our DFT code, with a search for lower electronic states, 2 runs (144 atoms): 99 to 707 s each on 16 vCPUs (AMD EPYC, Intel Xeon).", "r²SCAN+rVV10 single point on a slab in our DFT code, with a search for lower electronic states, 2 runs (144 to 172 atoms): 380 to 589 s each on 16 vCPUs (Intel Xeon).", "optB88-vdW single point on a slab in our DFT code, with a search for lower electronic states, 2 runs (144 to 172 atoms): 102 to 112 s each on 16 vCPUs (AMD EPYC).", "RPBE single point on a slab in our DFT code, with a search for lower electronic states, 2 runs (144 to 172 atoms): 76 to 129 s each on 16 vCPUs (AMD EPYC).", "searches for saddles and their ends with a learned potential, and not DFT (172 atoms): 31 s on one shared H100.", "a run of our DFT code that needed more memory (172 atoms): 431 s on 16 vCPUs (AMD EPYC).", "rev-vdW-DF2 single point on a slab in our DFT code, with a search for lower electronic states (172 atoms): 771 s on 32 vCPUs (Intel Xeon).", "rev-vdW-DF2 force constants of an adsorbate by finite differences in our DFT code, 5 runs (172 atoms): 1,202 to 2,057 s each on 16 vCPUs (AMD EPYC, Intel Xeon)."]}